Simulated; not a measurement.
{"formula": "Sn2P2Se6", "space_group": "P2_1/c", "property": "relaxed structure and ground state", "method": {"name": "optB86b-vdW", "program": "VASP 6.6.1", "in_general": "The crystal is relaxed with density functional theory in VASP, a plane-wave PAW code, using optB86b-vdW, a nonlocal van der Waals functional, with spin. DFT starts from a learned potential's guess (PET-MAD or PET-OMat) where that lies near the starting structure, and from the starting structure too where the guess goes far. A few collinear magnetic orders are tried wherever a moment survives, and the relaxation keeps the starting symmetry unless such an order lowers it. All this is at 0 K, for perfectly ordered crystals, without zero-point energy, spin–orbit coupling or a Hubbard U. VASP gives the energies, forces and stresses, and our own optimiser moves the atoms and the cell, with the stress corrected for the finite cutoff."}, "notes": ["Its formula, as written here, counts as 2 formula units."], "structure": {"cell": {"a": 6.916, "b": 7.666, "c": 11.643, "beta": 124.64}, "sites": [["Sn", "4e", 0.2017, 0.1147, 0.2309], ["P", "4e", 0.1286, 0.6071, 0.0645], ["Se", "4e", 0.1134, 0.1916, 0.9457], ["Se", "4e", 0.2794, 0.7056, 0.9521], ["Se", "4e", 0.3825, 0.0109, 0.773]], "relaxed_in": "optB86b-vdW", "starting_structure": "a measured one from the Crystallography Open Database", "before_relaxation": {"space_group": "P2_1/c", "cell": {"a": 6.81, "b": 7.679, "c": 11.706, "beta": 124.47}, "sites": [["Sn", "4e", 0.2158, 0.1251, 0.254], ["P", "4e", 0.1249, 0.6062, 0.0649], ["Se", "4e", 0.1083, 0.1916, 0.944], ["Se", "4e", 0.2862, 0.6979, 0.9585], ["Se", "4e", 0.3787, 0.0075, 0.7693]]}}, "values": {"volume_Å3_per_atom": 25.39, "density_g_per_cm3": 5.06, "formation_energy_eV_per_atom": -0.251, "band_gap_eV": 1.27, "least_direct_gap_eV": 1.41, "magnetic_order": "none"}, "measured": ["Measured at an unlisted temperature: a = 6.810 Å, b = 7.679 Å, c = 11.706 Å and β = 124.47° (Soviet Physics, Crystallography 33, 761, 1988; COD 1540830). The relaxed volume is 0.6% larger. In the measured cell, the relaxed fractional coordinates put every atom within 0.25 Å of its measured place."], "notes_on_the_results": {"notes": ["Relaxed Sn₂P₂Se₆ (its formula unit is taken as SnPSe₃): space group P2_1/c, 20 atoms in the primitive cell, 25.39 Å³ per atom, 5.06 g/cm³", "Neighbours: Sn has 8 Se at 3.06 to 3.45 Å [1 more Se at 4.13 Å]. P has 3 Se (2 at 2.22 and 1 at 2.23 Å) and 1 P at 2.25 Å. Se1 has 1 P at 2.23 Å and 3 Sn (1 at 3.06, 1 at 3.07 and 1 at 3.25 Å). Se2 has 1 P at 2.22 Å and 3 Sn (1 at 3.07, 1 at 3.37 and 1 at 3.45 Å). Se3 has 1 P at 2.22 Å and 2 Sn at 3.06 Å. The shortest Sn–P distance is 3.56 Å.", "DFT ends in this structure both from the starting structure and from a learned potential's guess.", "Formation energy: −0.251 eV per atom, from white Sn (space group I4_1/amd; optB86b-vdW puts this form 23 meV per atom lower than grey Sn), black P (space group Cmce; measured enthalpies usually start from red P or else from white P, which lies higher) and trigonal Se (space group P3_121).", "Magnetism: no moments survive from a start with parallel spins.", "Band gap (optB86b-vdW): 1.27 eV, indirect, from a point near k = (0, 0.33, 0) to a point near k = (0.43, 0.26, −0.83). The least direct gap is 1.41 eV, at a point near k = (0, 0.27, 0). Here k is in the reciprocal axes of the conventional cell."]}, "run_times": {"this_calculation": ["VASP, optB86b-vdW single point, 2 runs (20 atoms, 12 k-points, spin-polarised, light settings): 61 to 70 s each on 32 vCPUs.", "The learned potential PET-OMat, finite-difference Hessian to precondition DFT's relaxation, 5 runs (20 atoms): 10 to 12 s each on 4 vCPUs (AMD EPYC), summing to 55 s.", "VASP, optB86b-vdW relaxation, 5 runs (20 atoms): from 2.8 min (8 k-points, 4 steps) to 9.4 min (12 k-points, 10 steps) on 32 vCPUs, summing to 31 min.", "VASP, optB86b-vdW single point with band energies (20 atoms, 24 k-points, bands at 199 k-points): 10 min on 32 vCPUs (AMD EPYC).", "Together these used 23 vCPU-hours."]}}